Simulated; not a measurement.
{"formula": "MnTa2O6", "space_group": "P4_2/mnm", "property": "electric field gradients and quadrupole couplings", "method": {"name": "r²SCAN+U (U = 1.7 eV on Mn)", "program": "dft", "known_error": "In our tests on 74 crystals, none a known magnet or with a U, 83 quadrupole couplings lay typically 10% from the measured ones, but small ones can be far off, and in four salts with nearly degenerate d orbitals Fe's Mössbauer splittings were mostly 1.6 to 3 times too large."}, "notes": ["The gradients are for atoms at rest. Vzz is the tensor's principal value of largest size. A coupling is the size of eQVzz/h, for the isotope's tabulated quadrupole moment Q (Stone, IAEA, INDC(NDS)-0833, 2021). A site's number counts its element's sites in the structure's order.", "Spin–orbit coupling is left out, which can move the gradients at and beside Ta. In our tests it moved some heavy elements' by next to nothing, and Bi's in Bi₂Se₃ by over half.", "The gradients are those of the magnetic state, whose order, uneven filling of the orbitals or slight distortion can give a site a gradient or an asymmetry that the structure's symmetry forbids. Where it makes a site's atoms differ, the largest is given. An NQR line leaves out the hyperfine field of that order, which would split it.", "The remaining notes are on the crystal's structure and ground state.", "In our tests on oxides of divalent Mn or Ni, the gap in r²SCAN with a U was mostly too narrow, by up to 1.8 eV.", "r²SCAN+U can choose the wrong magnetic order, or give one to a crystal that really has none."], "structure": {"cell": {"a": 4.78, "c": 9.316}, "sites": [["Mn", "2a", 0, 0, 0], ["Ta", "4e", 0, 0, 0.3324], ["O", "4f", 0.315, 0.315, 0], ["O", "8j", 0.2929, 0.2929, 0.3182]], "relaxed_in": "r²SCAN+U (U = 1.7 eV on Mn)", "starting_structure": "a guess, made by putting other elements into another crystal's structure, and relaxing or resizing it with learned potentials"}, "values": {"sites": {"Mn": {"Vzz_1e21_V_per_m2": 2.58, "asymmetry": 0.77, "Vzz_axis": "at right angles to c", "isotope": "55Mn", "quadrupole_coupling_size_MHz": 20.6, "highest_NQR_line_MHz": 5.65}, "Ta": {"Vzz_1e21_V_per_m2": 8.85, "asymmetry": 0.39, "isotope": "181Ta", "quadrupole_coupling_size_MHz": 678, "highest_NQR_line_MHz": 143}, "O1": {"Vzz_1e21_V_per_m2": 1.65, "asymmetry": 0.72, "isotope": "17O", "quadrupole_coupling_size_MHz": 1.02, "highest_NQR_line_MHz": 0.283}, "O2": {"Vzz_1e21_V_per_m2": -3.4, "asymmetry": 0.47, "isotope": "17O", "quadrupole_coupling_size_MHz": 2.1, "highest_NQR_line_MHz": 0.606}}}, "ground_state": {"method": "r²SCAN+U", "program": "dft", "energy_above_hull_meV_per_atom": 10, "magnetic_order": "antiferromagnetic"}, "notes_on_the_results": {"notes": ["By Löwdin's projections, Mn's d orbitals hold 5.20 electrons, and dxy + dx²−y² − (dxz + dyz)/2 − dz² is +0.02, with z along the axis of Vzz. These counts move charge from anions to cations, so they compare only between sites with like neighbours, and to about 0.03 electron. A positive imbalance makes Vzz more positive, but uneven p orbitals, which aren't counted, often outweigh it.", "The remaining notes are on the crystal's structure and ground state.", "The crystal's relaxation began in space group P2_1/c with 18 atoms in the primitive cell, and ended within 0.03 Å of the higher symmetry of space group P4_2/mnm.", "The crystal lies 10 meV per atom above another structure of this formula, a measured one (COD 8103683) in space group Pbcn."]}, "run_times": {"this_property": ["r²SCAN+U single point with electric field gradients (36 atoms, 90 k-points, spin-polarised): 43 s on 16 vCPUs (AMD EPYC).", "r²SCAN+U single point (36 atoms, 90 k-points, spin-polarised): 44 s on 16 vCPUs (AMD EPYC).", "Together these used 23 vCPU-minutes."]}}